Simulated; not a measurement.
{"material": "amorphous Al₀.₉Ga₀.₁O₁.₀₉N₀.₂₇ on GaN", "family": "amorphous insulators on GaN and silicon carbide", "design": {"channel": "GaN", "host": "Al", "guest": "Ga", "share": 0.1, "nitrogen": 0.2}, "what": "one cell of amorphous Al₀.₉Ga₀.₁O₁.₀₉N₀.₂₇", "formula": "Al47Ga5N14O57", "method": "Quenched from the melt with the learned potential PET-MAD, which also gave the vibrations, and relaxed with its cell in r²SCAN (our DFT code). The gap with vibrations is from one snapshot, so its difference from the gap at rest is noisy. A gap is at Γ. It passes over one filled level for every 20 anions, and up to as many empty ones that are spread over fewer than ten atoms. The optical permittivity is from r²SCAN in VASP.", "check_against_measurements": {"summary": "Barriers for holes were compared with 18 photoemission values from three groups, mostly of simple oxides on GaN. A change of insulator within one group's values was 0.63 eV off, against 1.03 eV for predicting no change, but among the metal oxides alone it was hardly better than predicting no change. Barriers for electrons failed the same check (1.6 eV off, no better than no change), and oxynitrides, the interface's own dipole and the other properties are unchecked.", "properties": {"barrier for holes": {"bar": "missed, with an error in a change of 0.63 eV, where 0.5 was allowed and predicting no change gives 1.03", "least_change_taken_as_resolved": "0.65 eV"}}, "failed": {"barrier for electrons": "an error in a change of 1.63 eV, against a bar of 0.50 and 1.60 for predicting no change"}}, "known_limit": "Against 12 measured cases on GaN and SiC, ten of this method's conduction edges were within about 0.8 eV, as often high as low. MgO's was about 3 eV too low, and that of an oxide of Al and Ti 1.5 eV too high. So a change in the barrier for electrons between insulators was no better than predicting none.", "caveats": ["By our own rule, a cell is partly crystallised if its cations' strongest Bragg peak is over half a perfect crystal's. Glassy ones have 0.15 to 0.4 of it, and some lie between.", "The hybrid's gaps of these glasses can miss those of real films by about 2 eV either way. Silica's is 9.9 eV against a measured 8.9 (Afanas'ev and Stesmans, 2000), and MgO's barriers on GaN are 2.3 eV for holes and 0.1 for electrons, against a measured 1.2 and 2.8 (Supardan and colleagues, 2019)."], "quench_ps": 13.8, "partly_crystallised": false, "gap_ev": {"r2scan": 3.541, "hse06": 4.502, "dielectric_dependent_pbe0": 5.948, "dielectric_dependent_pbe0_with_vibrations": 5.564}, "cations": {"Al": {"anions_around": 4.426, "median_bond_angstrom": 1.839}, "Ga": {"anions_around": 4.2, "median_bond_angstrom": 1.901}}, "largest_force_left_ev_angstrom": 0.025, "structure_from_learned_potential": {"lattice_angstrom": [[11.266, 0.0, 0.0], [0.0, 11.266, 0.0], [0.0, 0.0, 11.266]], "sites_fractional": [["O", 0.0947, 0.4797, 0.3184], ["O", 0.8453, 0.1382, 0.1925], ["N", 0.209, 0.4907, 0.0826], ["O", 0.6733, 0.7369, 0.1103], ["Al", 0.7162, 0.4724, 0.782], ["O", 0.5571, 0.2093, 0.1193], ["Al", 0.0648, 0.4393, 0.1585], ["O", 0.8578, 0.2203, 0.4313], ["Al", 0.4618, 0.5031, 0.9118], ["O", 0.2421, 0.3765, 0.5164], ["O", 0.9099, 0.8778, 0.5703], ["O", 0.9767, 0.7036, 0.7301], ["Al", 0.285, 0.931, 0.7801], ["N", 0.8686, 0.4155, 0.8058], ["Al", 0.9251, 0.714, 0.5788], ["N", 0.2244, 0.0382, 0.8932], ["Al", 0.7082, 0.1157, 0.717], ["Al", 0.676, 0.668, 0.6665], ["Al", 0.0607, 0.0472, 0.9128], ["Al", 0.1897, 0.1068, 0.5947], ["Al", 0.9791, 0.538, 0.7426], ["Ga", 0.7652, 0.7311, 0.249], ["Al", 0.8289, 0.2827, 0.1216], ["Al", 0.1189, 0.0303, 0.3937], ["O", 0.0116, 0.0033, 0.0606], ["Al", 0.0602, 0.8566, 0.1164], ["Al", 0.984, 0.0753, 0.1974], ["O", 0.2934, 0.2127, 0.0284], ["Al", 0.9399, 0.2654, 0.7742], ["O", 0.629, 0.2391, 0.6518], ["N", 0.4621, 0.3905, 0.0307], ["Al", 0.6048, 0.3661, 0.1216], ["O", 0.9204, 0.7769, 0.1647], ["N", 0.2644, 0.1327, 0.4489], ["Ga", 0.3185, 0.3662, 0.1087], ["O", 0.2093, 0.7826, 0.7904], ["Al", 0.7559, 0.1897, 0.323], ["Al", 0.1804, 0.4913, 0.917], ["O", 0.2564, 0.9697, 0.629], ["O", 0.0318, 0.1893, 0.8704], ["O", 0.6334, 0.8431, 0.9121], ["O", 0.4427, 0.1017, 0.575], ["Al", 0.2559, 0.2078, 0.8545], ["Al", 0.449, 0.7146, 0.5394], ["N", 0.4749, 0.8773, 0.4797], ["O", 0.1975, 0.3568, 0.8385], ["O", 0.0313, 0.5533, 0.9116], ["N", 0.7253, 0.3243, 0.2365], ["O", 0.5541, 0.9318, 0.2182], ["O", 0.7689, 0.6965, 0.5482], ["O", 0.591, 0.7291, 0.315], ["Al", 0.5761, 0.1572, 0.5139], ["Al", 0.7856, 0.5409, 0.5083], ["O", 0.5291, 0.6431, 0.9358], ["O", 0.8113, 0.5865, 0.3299], ["O", 0.923, 0.5461, 0.5855], ["O", 0.5746, 0.4221, 0.8277], ["O", 0.5762, 0.5037, 0.2254], ["N", 0.6269, 0.0907, 0.3694], ["Al", 0.9524, 0.6628, 0.0383], ["O", 0.0255, 0.3101, 0.642], ["Al", 0.2354, 0.435, 0.3732], ["Al", 0.688, 0.6923, 0.9584], ["Al", 0.9075, 0.8743, 0.411], ["O", 0.0071, 0.9446, 0.7971], ["Al", 0.9501, 0.0006, 0.658], ["Ga", 0.5257, 0.0938, 0.2298], ["Al", 0.8745, 0.4439, 0.9714], ["O", 0.8172, 0.598, 0.9996], ["O", 0.4951, 0.2927, 0.4518], ["N", 0.8654, 0.1404, 0.6904], ["O", 0.734, 0.3661, 0.0148], ["N", 0.5462, 0.7498, 0.6663], ["O", 0.9833, 0.7325, 0.4261], ["O", 0.3121, 0.6776, 0.5933], ["Al", 0.5292, 0.9203, 0.6357], ["O", 0.6902, 0.4336, 0.4479], ["Al", 0.3002, 0.0411, 0.0513], ["Al", 0.1731, 0.3698, 0.6679], ["Al", 0.555, 0.9844, 0.8987], ["Al", 0.538, 0.7859, 0.1728], ["O", 0.1529, 0.7258, 0.2234], ["N", 0.3883, 0.7281, 0.1907], ["O", 0.3587, 0.0837, 0.2113], ["Al", 0.9424, 0.203, 0.5524], ["Al", 0.5469, 0.4325, 0.5258], ["O", 0.6676, 0.5101, 0.6353], ["Al", 0.3482, 0.9856, 0.4891], ["O", 0.278, 0.3232, 0.2655], ["N", 0.0445, 0.0721, 0.5399], ["Al", 0.057, 0.7972, 0.8242], ["O", 0.6544, 0.0107, 0.6136], ["O", 0.9958, 0.959, 0.3125], ["O", 0.9879, 0.5722, 0.1561], ["Al", 0.2731, 0.8384, 0.2468], ["Al", 0.4608, 0.2112, 0.9938], ["O", 0.0434, 0.7778, 0.9783], ["Al", 0.7103, 0.4656, 0.3], ["O", 0.765, 0.866, 0.352], ["N", 0.9656, 0.3483, 0.0751], ["Al", 0.2521, 0.6387, 0.7243], ["O", 0.4963, 0.5773, 0.4669], ["O", 0.2472, 0.22, 0.6816], ["Ga", 0.0187, 0.6361, 0.3012], ["O", 0.1136, 0.1332, 0.2634], ["Al", 0.4811, 0.604, 0.3082], ["O", 0.2375, 0.9159, 0.379], ["Ga", 0.5055, 0.7681, 0.8256], ["O", 0.2148, 0.9194, 0.124], ["Al", 0.5162, 0.2995, 0.7456], ["N", 0.4463, 0.9225, 0.7874], ["O", 0.4546, 0.0424, 0.0053], ["Al", 0.2671, 0.6161, 0.1791], ["Al", 0.6079, 0.91, 0.3719], ["O", 0.7258, 0.6334, 0.8091], ["O", 0.3184, 0.5621, 0.8539], ["O", 0.3276, 0.544, 0.3083], ["Al", 0.3618, 0.2582, 0.5405], ["O", 0.138, 0.5263, 0.7034], ["O", 0.6472, 0.0992, 0.857], ["O", 0.4364, 0.3776, 0.639], ["O", 0.4211, 0.2229, 0.8408], ["Al", 0.2627, 0.173, 0.2935]]}, "structure_after_r2scan": {"lattice_angstrom": [[11.306, -0.055, 0.126], [-0.055, 11.137, 0.13], [0.126, 0.13, 11.32]], "sites_fractional": [["O", 0.0941, 0.4787, 0.3185], ["O", 0.8504, 0.1421, 0.1936], ["N", 0.2105, 0.494, 0.0816], ["O", 0.6761, 0.7395, 0.1089], ["Al", 0.7168, 0.4717, 0.7855], ["O", 0.5663, 0.2077, 0.1121], ["Al", 0.0638, 0.4437, 0.1586], ["O", 0.8618, 0.2204, 0.4304], ["Al", 0.4615, 0.5017, 0.9111], ["O", 0.2436, 0.3747, 0.5151], ["O", 0.9072, 0.8765, 0.5728], ["O", 0.977, 0.6989, 0.729], ["Al", 0.2815, 0.928, 0.782], ["N", 0.8673, 0.4141, 0.8021], ["Al", 0.9252, 0.7115, 0.5804], ["N", 0.2217, 0.0401, 0.8919], ["Al", 0.7067, 0.1157, 0.7113], ["Al", 0.6731, 0.6678, 0.6656], ["Al", 0.0568, 0.0453, 0.9141], ["Al", 0.1889, 0.1026, 0.5968], ["Al", 0.983, 0.5313, 0.7365], ["Ga", 0.7585, 0.7347, 0.2547], ["Al", 0.8308, 0.2885, 0.1191], ["Al", 0.118, 0.03, 0.3962], ["O", 0.0161, 0.0023, 0.0659], ["Al", 0.0667, 0.8561, 0.1192], ["Al", 0.988, 0.0781, 0.1995], ["O", 0.2948, 0.2126, 0.0295], ["Al", 0.9333, 0.2617, 0.7743], ["O", 0.6284, 0.2402, 0.6454], ["N", 0.4635, 0.3894, 0.0327], ["Al", 0.6086, 0.3683, 0.1193], ["O", 0.9166, 0.7869, 0.1741], ["N", 0.2661, 0.1308, 0.4509], ["Ga", 0.3181, 0.3669, 0.1096], ["O", 0.2066, 0.7772, 0.7949], ["Al", 0.7611, 0.1912, 0.323], ["Al", 0.1806, 0.4843, 0.9165], ["O", 0.2543, 0.9639, 0.6305], ["O", 0.0105, 0.1847, 0.8786], ["O", 0.6319, 0.8453, 0.9076], ["O", 0.4434, 0.0935, 0.5753], ["Al", 0.2632, 0.2054, 0.8524], ["Al", 0.4502, 0.7143, 0.5387], ["N", 0.4739, 0.877, 0.4775], ["O", 0.1979, 0.3502, 0.8372], ["O", 0.0343, 0.5394, 0.8996], ["N", 0.7255, 0.3257, 0.2351], ["O", 0.5616, 0.9355, 0.2176], ["O", 0.7701, 0.6949, 0.5482], ["O", 0.5894, 0.7292, 0.3129], ["Al", 0.576, 0.1559, 0.5123], ["Al", 0.7852, 0.5382, 0.51], ["O", 0.5275, 0.6421, 0.9389], ["O", 0.8088, 0.5884, 0.3309], ["O", 0.9241, 0.5432, 0.582], ["O", 0.5729, 0.4202, 0.8268], ["O", 0.5752, 0.5032, 0.2267], ["N", 0.6287, 0.0929, 0.3686], ["Al", 0.9353, 0.6799, 0.0588], ["O", 0.0274, 0.3071, 0.6438], ["Al", 0.234, 0.4344, 0.3726], ["Al", 0.6866, 0.6947, 0.9567], ["Al", 0.9032, 0.8747, 0.4144], ["O", 0.0073, 0.9399, 0.7993], ["Al", 0.9488, 0.9972, 0.661], ["Ga", 0.5312, 0.0975, 0.2294], ["Al", 0.889, 0.4521, 0.964], ["O", 0.8214, 0.6068, 0.9935], ["O", 0.4943, 0.2913, 0.4517], ["N", 0.8637, 0.1378, 0.6877], ["O", 0.739, 0.3758, 0.0134], ["N", 0.5433, 0.7503, 0.6653], ["O", 0.9826, 0.7336, 0.4272], ["O", 0.3111, 0.6821, 0.5913], ["Al", 0.522, 0.9254, 0.6331], ["O", 0.6903, 0.4306, 0.4493], ["Al", 0.2995, 0.0437, 0.0495], ["Al", 0.1748, 0.3667, 0.6671], ["Al", 0.551, 0.9856, 0.8954], ["Al", 0.5401, 0.7905, 0.1713], ["O", 0.152, 0.7294, 0.2228], ["N", 0.3895, 0.7334, 0.1899], ["O", 0.3647, 0.0844, 0.2135], ["Al", 0.9444, 0.203, 0.5516], ["Al", 0.5468, 0.4302, 0.5257], ["O", 0.6684, 0.508, 0.6366], ["Al", 0.3454, 0.9813, 0.4881], ["O", 0.2808, 0.3241, 0.2673], ["N", 0.0451, 0.0713, 0.542], ["Al", 0.0534, 0.7886, 0.828], ["O", 0.6523, 0.0117, 0.6105], ["O", 0.9939, 0.9634, 0.3188], ["O", 0.9868, 0.5778, 0.1596], ["Al", 0.2756, 0.8417, 0.2479], ["Al", 0.4637, 0.2132, 0.9948], ["O", 0.0406, 0.7747, 0.984], ["Al", 0.7082, 0.4656, 0.3008], ["O", 0.762, 0.8675, 0.3569], ["N", 0.9688, 0.3542, 0.0741], ["Al", 0.2518, 0.6373, 0.7223], ["O", 0.495, 0.5755, 0.4664], ["O", 0.2506, 0.2161, 0.68], ["Ga", 0.0177, 0.6344, 0.3066], ["O", 0.1188, 0.1338, 0.264], ["Al", 0.4797, 0.6031, 0.3079], ["O", 0.2357, 0.9148, 0.3798], ["Ga", 0.5042, 0.7669, 0.8251], ["O", 0.2184, 0.9219, 0.1243], ["Al", 0.5188, 0.2991, 0.7433], ["N", 0.4426, 0.9219, 0.7882], ["O", 0.4527, 0.0419, 0.0039], ["Al", 0.2683, 0.6199, 0.1771], ["Al", 0.6073, 0.914, 0.3722], ["O", 0.7204, 0.6337, 0.8084], ["O", 0.3196, 0.557, 0.8493], ["O", 0.3259, 0.5468, 0.3073], ["Al", 0.361, 0.2559, 0.5408], ["O", 0.1416, 0.5232, 0.695], ["O", 0.6423, 0.1039, 0.851], ["O", 0.436, 0.375, 0.6385], ["O", 0.4237, 0.223, 0.842], ["Al", 0.2675, 0.1714, 0.2949]]}, "run_times": ["r²SCAN and HSE06 on the channel's crystal in our DFT code (4 atoms): 11 s on 16 vCPUs (Intel Xeon).", "melt, quench and vibrations of the glass with PET-MAD, 6 runs (123 atoms): 2,858 to 3,251 s each on 4 vCPUs (AMD EPYC).", "r²SCAN relaxation of the glass in our DFT code, 6 runs (123 atoms): 129 to 983 s each on 16 vCPUs (Intel Xeon).", "levels of the glass in our DFT code, once with HSE06 and twice with dielectric-dependent PBE0, 6 runs (123 atoms): 217 to 362 s each on 16 vCPUs (Intel Xeon).", "melt and quench of the insulator on the channel with PET-MAD, 10 runs (311 atoms): 717 to 1,972 s each on 16 vCPUs (AMD EPYC, Intel Xeon).", "r²SCAN relaxation of the stack in our DFT code, 10 runs (401 atoms): 360 to 924 s each on 16 vCPUs (Intel Xeon)."]}